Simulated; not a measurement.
{"formula": "Y10Sn3Sb3", "space_group": "P-62m", "property": "orbital make-up of the electronic states", "method": {"name": "r²SCAN, with Löwdin's projections of the states", "program": "our DFT code", "known_error": "In our tests on 61 crystals, our DFT code and VASP agreed within 0.05 eV on a centre and 1 point on a share nine times in ten, but another choice of orbitals often changes a share by 10 to 60% of itself, and typically moves a centre by 0.1 eV, or by 0.3 for an early metal's d and 0.7 for a metal's p."}, "notes": ["Our DFT code projects the states on free atoms' orbitals, made orthogonal by Löwdin's method, and our own script averages over energy, so counts and shares are approximate.", "A shell's centre is the mean energy of the middle 80% of its filled states, over all its element's atoms, and its marks are the means around their 10% and 90% points. Its count includes its share of the bonds, so a formally empty shell has one too.", "Energies are from the Fermi level, and states are counted down to −17 eV. A shell may have gaps between its marks, so its centre is a mean and needn't be a level. Weight in a distant band can pull a mark far out, and the centre too.", "Densities of states are of both spins, and are converged to about 5%, except beside narrow peaks and in dips. Those at the Fermi level are averaged over about 0.1 eV, so beside a steep edge they take in its tail.", "The rest of the states lies in shells that aren't named, such as most elements' outer s, or in no orbital, as between the atoms. Most metals' empty p shells aren't projected on, so their neighbours' counts and shares take in part of that weight.", "The d shell of Y is wide enough to take in part of the neighbours' states, so its weight in the filled states and at the Fermi level can be too high.", "These states are calculated without spin–orbit coupling, which would split Sb 5p and Sn 5p."], "caution": "The crystal's structure or ground state is in some doubt; see the notes after the results.", "structure": {"cell": {"a": 8.96, "c": 6.474}, "sites": [["Y", "3f", 0.2431, 0, 0], ["Y", "3g", 0.7559, 0, 0.5], ["Y", "4h", "1/3", "2/3", 0.2505], ["Sn", "3f", 0.6088, 0, 0], ["Sb", "3g", 0.3898, 0, 0.5]], "relaxed_in": "r²SCAN", "starting_structure": "a calculated one from the Alexandria database"}, "values": {"filled_shells": {"Y 4d": {"electrons_per_atom": 2.1, "centre_eV": -1.87, "lower_mark_eV": null, "upper_mark_eV": -0.3}, "Sn 5s": {"electrons_per_atom": 1.3, "centre_eV": -7.67, "lower_mark_eV": -8.0, "upper_mark_eV": -6.0}, "Sn 5p": {"electrons_per_atom": 3.2, "centre_eV": -2.23, "lower_mark_eV": -4.0, "upper_mark_eV": -1.3}, "Sb 5s": {"electrons_per_atom": 1.5, "centre_eV": -10.04, "lower_mark_eV": -10.3, "upper_mark_eV": -8.5}, "Sb 5p": {"electrons_per_atom": 3.7, "centre_eV": -3.26, "lower_mark_eV": -4.4, "upper_mark_eV": -1.8}}, "states_at_the_fermi_level_per_eV_per_atom": 0.64, "mean_states_per_eV_per_atom_in_ranges_from_the_fermi_level": {"−1.5 to 0 eV": 0.54, "−0.3 to 0 eV": 0.53, "0 to 0.3 eV": 0.86, "0 to 1.5 eV": 0.81}, "shares_at_the_fermi_level_percent": {"Y 4d": 89, "Sn 5p": 2, "Sb 5p": 2, "the rest": 6}, "states_at_the_fermi_level_per_eV_per_atom_of_its_element": {"Y 4d": 0.92, "Sn 5s": 0.005, "Sn 5p": 0.085, "Sb 5s": 0.006, "Sb 5p": 0.062}}, "ground_state": {"method": "r²SCAN", "program": "our DFT code", "energy_above_hull_meV_per_atom": 0, "magnetic_order": "none", "kind_of_order_is_decided_in_this_method": false}, "notes_on_the_results": {"notes": ["Part of Y 4d lies far down, among the s bands, which pull its lower mark down to −5.9 eV, so that isn't given as a value.", "Within 1.5 eV of the Fermi level the density of states, per eV and atom and averaged over about 0.1 eV, is highest (1.42) at the lower end of that range. Within 1.5 eV of the Fermi level it is lowest (0.088) at −1.05 eV.", "The remaining notes are on the crystal's structure and ground state.", "The magnetic order is undecided, since the lowest states are too close to rank with confidence."]}, "run_times": {"this_property": ["Our DFT code, r²SCAN single point with density of states (16 atoms, 150 k-points, 810-point k-mesh for the density of states): 45 s on 16 vCPUs (AMD EPYC)."]}}